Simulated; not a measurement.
{"formula": "MgPd2", "space_group": "C2/m", "property": "optical response and colour of a metal", "method": {"name": "r²SCAN", "program": "dft", "known_error": "In our tests on 21 metals, its reflectance near 633 nm missed the measured one by 4 percentage points in the median, but by 19 to 28 in copper, TiN and AuAl₂, and in an earlier test by 38 in VN."}, "notes": ["The spectrum is that of independent particles, without local fields or spin–orbit coupling. The free electrons' damping isn't calculated, but taken as 0.1 eV. The transitions between bands are smeared by 0.1 eV, and their lifetimes, which would smooth peaks and dips, are left out.", "A reflectance is a flat surface's at normal incidence, and the colour is that of its mirror reflection in daylight. They and ε are means over polarisations. The film is free-standing and has that mean ε, and the sunlight is AM1.5G. The sphere is far smaller than the wavelength, and a value for a range is a mean over photon energy.", "The lowest plasmon is taken as the first energy at which ε₁ rises through zero with an ε₂ under 2, or under 5 if that zero is sharp."], "caution": "The crystal's structure or ground state is in some doubt; see the notes after the results.", "structure": {"cell": {"a": 8.34, "b": 4.112, "c": 5.481, "beta": 101.13}, "sites": [["Mg", "4i", 0.344, 0, 0.1899], ["Pd", "2a", 0, 0, 0], ["Pd", "2c", 0, 0, 0.5], ["Pd", "4i", 0.3285, 0, 0.6812]], "relaxed_in": "r²SCAN", "starting_structure": "a calculated one from the Alexandria database"}, "values": {"unscreened_plasma_energy_of_free_electrons_eV": 5.03, "least_unscreened_plasma_energy_over_polarisations_eV": 4.77, "polarisation_of_plasmon_and_onset": "none, as they are those of the mean ε", "lowest_plasmon_eV": null, "interband_onset_eV": null, "reflectance_percent": {"450 nm": 56, "550 nm": 60, "633 nm": 63, "650 nm": 62}, "permittivity_at_633_nm": {"ε1": -7.9, "ε2": 22}, "interband_ε2": {"0.5 eV": 54, "0.75 eV": 33, "1 eV": 23, "1.25 eV": 23, "1.5 eV": 24, "2 eV": 20, "3 eV": 9.6, "5 eV": 4.8}, "plasmonic_quality_−ε1/ε2_at_633_nm": 0.37, "colour_CIELAB": {"L*": 82, "a*": 0, "b*": 4, "C*": 4}, "sunlight_absorbed_by_an_opaque_piece_percent": 37, "daylight_through_a_10_nm_film_percent": 25, "width_of_hyperbolic_range_eV": 0.0, "absorption_of_a_small_sphere_in_water_um2_per_um3": {"400 to 700 nm": 19, "700 to 1350 nm": 5.6}, "mean_interband_ε2_from_800_to_2500_nm": 29}, "ground_state": {"method": "r²SCAN", "program": "dft", "energy_above_hull_meV_per_atom": 14, "magnetic_order": "none"}, "notes_on_the_results": {"notes": ["The free electrons' plasma energy is 5.03 eV (5.3 at 14° from c, 5.0 at 25° from a and 4.8 along b). The mean ε₁ first rises through zero at 7.10 eV, but with an ε₂ of 2.2 that is too damped to count as a plasmon. With such a loss a zero counts only if its width is under a fifth of its energy, and this one's width is 4.03 eV. The mean ε has no plasmon up to 24 eV.", "The mean ε₂ of the transitions between bands is already over 1 at 0.3 eV, the lowest energy that is looked at, so no onset is given.", "At 633 nm, depending on the polarisation, the reflectance runs from 61 to 64%, a contrast of 3 points.", "The absorption of a small sphere of it in water has no strong, clear peak between 0.5 and 5 eV, but rises to 101 μm² per μm³ by 5 eV. The sphere's plasmon needs ε₁ near −3.5 and a small ε₂.", "From 6.97 eV to 7.24 eV, ε₁ is negative for one polarisation and positive for another, and that is the widest of several such stretches. But to count as hyperbolic it has to be larger in size than ε₂ in both, and no such range is 0.05 eV wide. Within that stretch it comes nearest at 7.09 eV, where ε is −0.14 + 2.2i at 32° from c and 0.15 + 2.4i at 21° from a.", "The remaining notes are on the crystal's structure and ground state.", "The crystal lies 14 meV per atom above another structure of this formula, one from the Materials Project in space group Pnma."]}, "run_times": {"this_property": ["r²SCAN single point with independent-particle optics (6 atoms, 648 k-points, 324-point k-mesh for the optics, 96 bands, k·p interpolation between the k-points): 1.9 min on 4 vCPUs (AMD EPYC)."]}}